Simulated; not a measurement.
{"subject": "Diffusion of one Co adatom on Si(100)-(2×1), with one H on each dimer atom", "series": ["Adatoms on Si(100)-(2×1), with one H on each dimer atom, in which the adatom changes"], "substrate": "The cell has H₂₄Si₅₆ and one adatom, in 10.87 × 10.87 Å at 90°, and is 25.8 Å high. The slab was cut from the bulk crystal, with 7 atomic layers and an H-capped back. The lowest 2 layers and their H are held. Its lattice constants are r²SCAN+rVV10's. This is the flat monohydride, whereas a wafer that was last cleaned in HF is rougher and richer in H. The clean slab was relaxed in each semilocal method, also from one random shake, which found nothing lower by over 0.02 eV.", "method": {"r²SCAN+rVV10": "Plane-wave PAW in the DFT code, with a cutoff of 510 eV (the middle of a smooth one), 2 × 2 k-points shifted off Γ, Gaussian smearing of 0.01 eV extrapolated to zero, and a dipole correction. Spin is collinear, with a free moment. Each site and saddle is converged to 0.03 eV/Å on DFT's own forces, and each saddle's DFT curvature along its path is negative or nearly zero, unless a doubt says otherwise. Forces had an SCF tolerance of 1e-6 eV an atom, which is looser than the default. Each energy had the default, and the program's search for lower electronic states.", "rev-vdW-DF2": "Converged in the same way in the same cell, with a cutoff of 510 eV. Its points began at r²SCAN+rVV10's, and it had no search of its own for other sites or paths.", "PBEsol": "Converged in the same way in the same cell, with a cutoff of 510 eV. Its points began at r²SCAN+rVV10's, and it had no search of its own for other sites or paths.", "HSE06+D3(BJ)": "Single points on r²SCAN+rVV10's structures, at 510 eV, with the search for lower electronic states. D3 has its published weights, under which its coefficients can jump along a path, so the barriers are HSE06's without it. Only each route's highest saddle was repeated.", "search": "The learned potential PET-OMat-S v1.0.0, corrected to this case's 100 r²SCAN+rVV10 points, proposed the structures. From 15 unlike places it found 10 sites and traced 6 paths between sites. Exchange with the surface's atoms isn't covered. Every energy here is DFT's, but which sites a saddle joins, and the stability of each point in other directions, rest on that corrected potential. Two uncorrected potentials also relaxed starts on and between the surface's caps, and gave no new low site. Its last rounds also let routes stop at minima beneath the surface that lie above the lowest site, and those then count among its sites.", "left_out": "The energies have no zero-point or thermal part, and no spin–orbit coupling. The cell is neutral, and the surface has no defects but those named."}, "known_errors": ["Against 87 measured barriers on flat faces, mostly of metals, r²SCAN+rVV10's median error is 26% (0.08 eV), more often too high than too low, which misses our mark of 20%. Between cases that share an adatom or a substrate and differ by over 0.1 eV, it has the right order in 169 of 186 pairs, with a mean error of 47% of the mean difference. The measurements have errors too, and those of different laboratories sometimes differ severalfold. Only 9 of them aren't on metals (Ge(001), Si(001), TiO2(110), graphene), and there the median error is 31% (0.09 eV), or 26% in PBEsol.", "Against 26 measured adsorption energies of metal atoms, nearly all on metals, r²SCAN+rVV10's median error is 26% (0.53 eV; always guessing the measured median gives 15%), and it binds too strongly in 21. That misses our mark of 10%.", "A harder search from other starts, begun on another potential, was made for 19 random cases of this sort (4 slower ones, on the less symmetric faces above all, had not ended, and may do worse). It changed 1 of 18 barriers by over 0.03 eV (+0.12 eV), and 3 more had a value in only one of the searches. Rearranged structures are only met by chance, and it met one over 0.1 eV below the usual search's lowest in 4 of those cases. In one its lowest site was 0.1 eV (3%) lower.", "Thicker or wider slabs of this sort weren't tried with an adatom."], "meanings": "An adsorption energy is from the clean slab and the free atom, and is negative where the atom binds. A barrier for hopping is the highest saddle on the lowest route that was found from the adatom's lowest site to a copy of it, less that site's energy. A structure counts as rearranged, and not as a site, if an atom of the slab has left its place, or if the adatom lies over 2 Å below where it would touch the slab from above (by covalent radii). Hydrogen isn't counted in that height, and at a site the hydrogens may have turned, and one may have left its atom, by up to 4.2 Å.", "doubts": ["Some of these results are doubtful; see the notes after them."], "energies_eV": {"barrier for hopping, in the easiest direction": {"r²SCAN+rVV10": 0.858, "rev-vdW-DF2": 1.012, "PBEsol": 1.246, "HSE06": 0.608}, "adsorption energy": {"r²SCAN+rVV10": -3.49, "rev-vdW-DF2": -3.906, "PBEsol": -4.933, "HSE06+D3(BJ)": -2.086}, "adsorption energy in a structure with a surface bond to H opened": {"r²SCAN+rVV10": -1.354, "rev-vdW-DF2": -1.229, "PBEsol": -1.501}}, "agreement_between_methods": ["The barrier for hopping spans 0.638 eV among these 4 methods, or 69% of their mean size.", "The adsorption energy spans 2.847 eV among these 4 methods, or 79% of their mean size.", "The adsorption energy in a structure with a surface bond to H opened spans 0.272 eV among these 3 methods, or 20% of their mean size.", "They agree on the sign of each energy that more than one of them gives."], "rates_per_second": {"about": "At 25, 100, 250 and 400 °C, for crossing one copy of that saddle from the site that its barrier counts from, by transition-state theory with no tunnelling or recrossing. Every method takes r²SCAN+rVV10's prefactors, which treat the adatom alone, on a held slab, as a quantum harmonic oscillator. The prefactors haven't been checked against measurements, and an error of 0.1 eV in a barrier changes a rate 49-fold at 25 °C and 5.6-fold at 400 °C.", "hopping, in the easiest direction": {"prefactor": "7.4e12, 7.2e12, 7.1e12, 7.1e12 (from vibrations of 6.9, 8.2 and 8.8 THz at the site, and 7.8 and 9.0 THz across the saddle)", "r²SCAN+rVV10": "2.3e-2, 1.9e1, 3.9e4, 2.7e6", "rev-vdW-DF2": "5.8e-5, 1.6e-1, 1.3e3, 1.9e5", "PBEsol": "6.4e-9, 1.1e-4, 7.1e0, 3.3e3", "HSE06": "3.9e2, 4.4e4, 9.9e6, 2.0e8", "fastest_over_slowest": "6.1e10, 4.1e8, 1.4e6, 6.0e4"}}, "routes_in_r²SCAN+rVV10": {"barrier for hopping, in the easiest direction": "Routes of this height span the whole plane. On the corrected potential one of them has 2 moves, of 2.2 and 2.2 Å, and advances by (-2.7, -2.7) Å. It stops at a minimum beneath the surface. "}, "sites_and_saddles_in_r²SCAN+rVV10": {"lowest site": {"nearest_neighbours_A": "2 Si at 2.13, 1 Si at 2.24, 4 Si at 2.34", "height_over_the_clean_slab's_outermost_atom_A": -1.89, "most_displaced_atom_of_the_slab": "Si, by 0.18 Å", "adatom's_Bader_charge_e": -0.75, "adatom's_Hirshfeld_moment_muB": 0.53, "cell's_moment_muB": 1.0, "highest_filled_and_lowest_empty_level_at_the_sampled_k_points_from_the_vacuum_eV": {"r²SCAN+rVV10": [-4.9, -4.34], "HSE06+D3(BJ)": [-5.17, -3.66]}, "atoms_around_the_adatom_A": "Co 0.00 0.00 0.00; Si -1.40 1.40 -0.78; Si 1.40 -1.40 -0.77; Si 0.00 0.00 -2.24; Si 0.47 2.21 0.61; Si 2.21 0.47 0.61; Si -2.21 -0.47 0.61; Si -0.47 -2.21 0.61; H -2.71 -0.09 1.96; H -0.10 -2.71 1.96; H 2.71 0.10 1.96; H 0.10 2.71 1.96; Si 1.35 1.35 -3.54; Si -1.35 -1.35 -3.54"}, "saddle of the hop": {"energy_over_the_lowest_site_eV": 0.858, "place": "beneath the surface", "nearest_neighbours_A": "3 Si at 2.19, 2 Si at 2.33", "height_over_the_clean_slab's_outermost_atom_A": -2.34, "most_displaced_atom_of_the_slab": "Si, by 0.56 Å", "adatom's_Hirshfeld_moment_muB": 1.02, "cell's_moment_muB": 1.0, "highest_filled_and_lowest_empty_level_at_the_sampled_k_points_from_the_vacuum_eV": {"r²SCAN+rVV10": [-4.96, -3.84], "HSE06+D3(BJ)": [-5.34, -3.45]}, "adatom's_rough_share_of_the_motion_along_the_path": 0.86, "atoms_around_the_adatom_A": "Co 0.00 0.00 0.00; Si 0.91 0.91 -1.77; Si 0.71 -1.75 1.10; Si -1.75 0.71 1.10; Si -0.50 2.27 -0.17; Si 2.27 -0.50 -0.17; Si -1.79 -1.79 -1.65; Si -0.46 -0.46 -3.06; Si -3.20 -0.52 -0.23; Si -0.52 -3.20 -0.23; H -2.07 0.94 2.54; H 0.94 -2.07 2.54; Si 1.39 3.11 0.96; Si 3.11 1.39 0.96"}, "other site 1, beneath the surface": {"energy_over_the_lowest_site_eV": 0.089, "place": "beneath the surface", "nearest_neighbours_A": "2 Si at 2.31, 2 Si at 2.35, 1 Si at 2.38, 1 Si at 2.40", "height_over_the_clean_slab's_outermost_atom_A": -3.12, "most_displaced_atom_of_the_slab": "Si, by 0.08 Å", "adatom's_Bader_charge_e": -0.08, "adatom's_Hirshfeld_moment_muB": 1.11, "cell's_moment_muB": 1.0, "highest_filled_and_lowest_empty_level_at_the_sampled_k_points_from_the_vacuum_eV": {"r²SCAN+rVV10": [-4.51, -3.72]}, "atoms_around_the_adatom_A": "Co 0.00 0.00 0.00; Si 0.68 2.14 0.53; Si -2.14 -0.68 0.53; Si 2.13 0.65 -0.73; Si -0.66 -2.13 -0.73; Si 0.72 -0.72 -2.15; Si -1.16 1.16 1.75; H -0.80 0.80 3.15; Si -0.63 3.37 -0.98; Si -3.38 0.63 -0.98; Si -2.00 1.99 -2.28; Si 0.79 -3.54 0.52; Si 3.54 -0.79 0.52; Si -0.62 0.62 -3.58; Si 2.58 -2.58 1.73"}, "other site 2, beneath the surface": {"energy_over_the_lowest_site_eV": 0.144, "place": "beneath the surface", "nearest_neighbours_A": "2 Si at 2.20, 1 Si at 2.29, 1 Si at 2.30, 1 Si at 2.46", "height_over_the_clean_slab's_outermost_atom_A": -2.94, "most_displaced_atom_of_the_slab": "Si, by 0.28 Å", "adatom's_Hirshfeld_moment_muB": 0.9, "cell's_moment_muB": 1.0, "highest_filled_and_lowest_empty_level_at_the_sampled_k_points_from_the_vacuum_eV": {"r²SCAN+rVV10": [-4.24, -3.67]}, "atoms_around_the_adatom_A": "Co 0.00 0.00 0.00; Si -1.04 1.04 1.64; Si 1.04 -1.04 1.65; Si 1.40 1.40 -1.15; Si -1.40 -1.40 -1.15; Si 0.00 0.00 -2.46; Si 2.66 0.05 0.37; Si 0.05 2.66 0.37; Si -0.05 -2.66 0.37; Si -2.66 -0.05 0.37; H 1.08 -1.09 3.13; H -1.09 1.09 3.13"}, "other site 3": {"energy_over_the_lowest_site_eV": 0.89, "nearest_neighbours_A": "2 H at 1.67, 2 Si at 2.21, 1 Si at 2.25", "height_over_the_clean_slab's_outermost_atom_A": -0.51, "most_displaced_atom_of_the_slab": "H, by 0.40 Å", "adatom's_Bader_charge_e": -0.01, "adatom's_Hirshfeld_moment_muB": 1.11, "cell's_moment_muB": 1.0, "highest_filled_and_lowest_empty_level_at_the_sampled_k_points_from_the_vacuum_eV": {"r²SCAN+rVV10": [-4.65, -3.64]}, "atoms_around_the_adatom_A": "Co 0.00 0.00 0.00; H -1.15 -1.03 0.62; H 1.03 1.15 0.62; Si 0.92 1.78 -0.94; Si -1.78 -0.92 -0.94; Si 0.03 -0.03 -2.25; Si -3.49 0.76 -0.89; Si -0.76 3.49 -0.89; Si 1.49 -1.49 -3.39; Si -1.28 1.28 -3.62; H -3.85 1.14 0.51; H -1.14 3.86 0.51; Si -2.55 2.55 -2.11"}, "structure with a surface bond to H opened": {"found": "Apart from the search, by a relaxation that began with the atom inside such a bond. Here one Si–H bond has gone from 1.49 to 3.62 Å, with that H 1.55 Å from the adatom. Any other method relaxed this structure.", "nearest_neighbours_A": "1 H at 1.55, 1 Si at 2.34", "height_over_the_clean_slab's_outermost_atom_A": 0.76, "most_displaced_atom_of_the_slab": "H, by 2.25 Å, with its neighbours 1 Co at 1.55 Å", "adatom's_Hirshfeld_moment_muB": 2.68, "atoms_around_the_adatom_A": "Co 0.00 0.00 0.00; H 0.65 0.55 1.29; Si 0.74 -0.66 -2.11; H -2.57 2.65 -0.77; H -2.32 -3.01 -0.77; Si -1.01 -1.61 -3.39; Si 1.69 1.09 -3.38; H 3.09 2.40 -0.77; Si 2.45 -2.37 -2.15; H 2.85 -2.77 -0.76"}}, "clean_surface": {"band_edges_on_a_Γ_centred_2x2_mesh_from_the_vacuum_eV": {"r²SCAN+rVV10": [-5.19, -3.77], "HSE06+D3(BJ)": [-5.43, -3.59]}, "the_same_at_the_k_points_of_the_adatom's_runs,_which_can_miss_the_edges": {"r²SCAN+rVV10": [-5.24, -3.56], "HSE06+D3(BJ)": [-5.49, -3.37]}}, "free_atom": {"moment_muB": {"r²SCAN+rVV10": 3.0, "rev-vdW-DF2": 3.0, "PBEsol": 3.0, "HSE06+D3(BJ)": 3.0}}, "notes_on_the_results": {"doubts": ["The search's lowest site opens no bond of the surface's caps. A separate start, with the atom inside one of the surface's bonds to H, ended with one Si–H bond open, 2.14 eV higher in r²SCAN+rVV10. That is only a local minimum, and other such structures, which can be far lower, weren't sought.", "At the lowest site the atom lies within the top layers, with six or more of their atoms around it, so it is no ordinary adatom.", "The saddle of the hop lies beneath the surface.", "For the saddle of the hop, the program warned in HSE06+D3(BJ) that D3's coefficients switch near this geometry, which affects the adsorption energy."]}, "run_times": ["r²SCAN+rVV10 relaxation of a clean slab (80 atoms): 49 s on 16 vCPUs (AMD EPYC).", "search for sites and paths on the learned potential PET-OMat-S v1.0.0 (81 atoms): 367 s on 8 vCPUs (AMD EPYC).", "r²SCAN+rVV10 single points that steer the search in the DFT code, 21 runs (81 atoms): 40 to 198 s each on 16 vCPUs (AMD EPYC).", "search for sites and paths on the learned potential PET-OMat-S v1.0.0, corrected to the DFT points so far, 9 runs (81 atoms): 386 to 861 s each on 8 vCPUs (AMD EPYC, Intel Xeon).", "r²SCAN+rVV10 points that settle a minimum, and its search for lower states, in the DFT code, 5 runs (81 atoms): 161 to 211 s each on 16 vCPUs (AMD EPYC).", "r²SCAN+rVV10 points that settle a saddle, and its search for lower states, in the DFT code, 7 runs (81 atoms): 282 to 483 s each on 16 vCPUs (AMD EPYC).", "search for sites between the caps, on the learned potential PET-OMat-S v1.0.0 (81 atoms): 44 s on 16 vCPUs (Intel Xeon).", "search for sites between the caps, on the learned potential PET-MAD-S v1.6.0 (81 atoms): 48 s on 16 vCPUs (Intel Xeon).", "r²SCAN+rVV10 single point of a clean slab, with the search for lower states, in the DFT code (80 atoms): 44 s on 16 vCPUs (AMD EPYC).", "r²SCAN+rVV10 states of a free atom in the DFT code (1 atoms): 152 s on 8 vCPUs (AMD EPYC).", "r²SCAN+rVV10 single point of a clean slab, for its band edges, in the DFT code (80 atoms): 6 s on one H200.", "r²SCAN+rVV10 points that settle a minimum, and its search for lower states, in the DFT code (81 atoms): 53 s on one H100.", "rev-vdW-DF2 relaxation of a clean slab, 2 runs (80 atoms): 25 to 51 s each on 16 vCPUs (AMD EPYC).", "rev-vdW-DF2 points that settle a minimum, and its search for lower states, in the DFT code (81 atoms): 30 s on one H100.", "PBEsol relaxation of a clean slab, 2 runs (80 atoms): 16 to 35 s each on 16 vCPUs (AMD EPYC).", "PBEsol points that settle a minimum, and its search for lower states, in the DFT code (81 atoms): 44 s on one H100.", "r²SCAN+rVV10 single points for the adatom's vibrations in the DFT code, 2 runs (81 atoms): 203 to 319 s each on 16 vCPUs (AMD EPYC).", "rev-vdW-DF2 single point of a clean slab, with the search for lower states, in the DFT code (80 atoms): 38 s on 16 vCPUs (AMD EPYC).", "rev-vdW-DF2 states of a free atom in the DFT code (1 atoms): 67 s on 8 vCPUs (AMD EPYC).", "rev-vdW-DF2 points that settle a minimum, and its search for lower states, in the DFT code, 3 runs (81 atoms): 110 to 262 s each on 16 vCPUs (AMD EPYC).", "rev-vdW-DF2 points that settle a saddle, and its search for lower states, in the DFT code, 2 runs (81 atoms): 208 to 210 s each on 16 vCPUs (AMD EPYC).", "PBEsol single point of a clean slab, with the search for lower states, in the DFT code (80 atoms): 31 s on 16 vCPUs (AMD EPYC).", "PBEsol states of a free atom in the DFT code (1 atoms): 52 s on 8 vCPUs (AMD EPYC).", "PBEsol points that settle a minimum, and its search for lower states, in the DFT code, 3 runs (81 atoms): 65 to 111 s each on 16 vCPUs (AMD EPYC).", "PBEsol points that settle a saddle, and its search for lower states, in the DFT code, 2 runs (81 atoms): 150 to 632 s each on 16 vCPUs (AMD EPYC, Intel Xeon).", "HSE06+D3(BJ) single point of a clean slab, with the search for lower states, in the DFT code (80 atoms): 23 s on one H200.", "HSE06+D3(BJ) states of a free atom in the DFT code (1 atoms): 136 s on 8 vCPUs (AMD EPYC).", "HSE06+D3(BJ) single point of a clean slab, for its band edges, in the DFT code (80 atoms): 9 s on one H200.", "HSE06+D3(BJ) single points, with the search for lower states, in the DFT code (81 atoms): 1,259 s on 32 vCPUs (AMD EPYC)."]}